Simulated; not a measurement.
{"formula": "Mg3Al14O24", "space_group": "Cm", "property": "point defect", "of": {"defect": "Al vacancy", "site": ["Al", "4b", 0.004, 0.2481, 0.3804]}, "method": {"name": "r²SCAN supercell at one k-point, searched from several starting structures in PBEsol, corrected for its size, and set against HSE06's band edges", "program": "VASP 6.6.1, with our DFT code for the band edges and the permittivity, and pydefect 0.10.1 for the correction", "known_error": "This sort of defect wasn't checked systematically, but donors' levels deeper than 0.1 eV were 0.4 eV from measured ones on average, and anion vacancies' 0.6 eV, and localised holes were up to 0.8 eV too deep; formation energies were 0.5 eV off for Schottky and Frenkel pairs, nearly all in halides, and a like calculation of neutral oxygen vacancies was 0.8 eV off."}, "notes": ["At a charge of −1 or above, the vacancy's holes can bond the anions around it in many ways. So further starting structures brought those anions together, or moved one towards the empty site. The most promising new structures, if any, were also relaxed in r²SCAN, and count where it finds them clearly lower. A still lower one isn't ruled out.", "The remaining notes are on the crystal's structure and ground state.", "The gap in r²SCAN is typically 20 to 30% too narrow, by our tests."], "caution": "Some of these results are doubtful; see the notes after them.", "values": {"host_band_gap_eV": 6.43, "stable_charges": null, "transition_levels": [{"charges": "0/-2", "above_valence_band_eV": null, "below_conduction_band_eV": null}, {"charges": "-2/-3", "above_valence_band_eV": 3.12, "below_conduction_band_eV": 3.32, "kind": "hole localised at the defect"}], "formation_energy_with_fermi_level_at_valence_band_top_eV": {"+1": 6.21, "0": null, "-1": 7.42, "-2": 7.87, "-3": 10.99}, "formation_energy_with_fermi_level_in_mid_gap_eV": 1.34, "growth_for_these_energies": {"favours_the_defect": "most", "chemical_potentials_from_elements_at_0_K_eV": {"Al": -6.62}, "in_equilibrium_with": ["the phases into which the crystal would decompose, in its place", "O₂ gas at 1000 K and 1 bar", "solid Al₂O₃ from the Materials Project"]}, "opposite_growth": {"chemical_potentials_from_elements_at_0_K_eV": {"Al": 0.0}, "in_equilibrium_with": ["the phases into which the crystal would decompose, in its place", "elemental Al"], "adds_to_formation_energy_eV": 6.62}, "unpaired_electrons": {"-2": 1, "-3": 0}, "capture_of_a_carrier": {"charge_before": -2, "captures": "electron", "zero_phonon_line_eV": 3.32, "relaxation_energy_eV": 1.31, "mean_phonon_energy_meV": 74, "huang_rhys_factor": 17.6, "classical_barrier_to_nonradiative_capture_eV": 0.77, "emission_peak_if_radiative_eV": 2.01, "emission_width_at_300_K_eV": 0.78}}, "structure": {"cell": {"a": 18.573, "b": 5.679, "c": 8.019, "beta": 114.62}, "sites": [["Mg", "2a", 0, 0, 0], ["Mg", "2a", 0.1724, 0, 0.4174], ["Mg", "2a", 0.5067, 0, 0.755], ["Al", "2a", 0.0913, 0, 0.7106], ["Al", "2a", 0.3333, 0, 0.3383], ["Al", "2a", 0.4166, 0, 0.0467], ["Al", "2a", 0.588, 0, 0.2076], ["Al", "2a", 0.668, 0, 0.672], ["Al", "2a", 0.752, 0, 0.3736], ["Al", "2a", 0.8396, 0, 0.0851], ["Al", "2a", 0.9195, 0, 0.5448], ["Al", "4b", 0.004, 0.2481, 0.3804], ["Al", "4b", 0.1732, 0.2453, 0.0374], ["Al", "4b", 0.3337, 0.242, 0.7231], ["O", "2a", 0.0773, 0, 0.462], ["O", "2a", 0.0963, 0, 0.953], ["O", "2a", 0.2467, 0, 0.1356], ["O", "2a", 0.2669, 0, 0.6333], ["O", "2a", 0.4134, 0, 0.8079], ["O", "2a", 0.4235, 0, 0.2989], ["O", "2a", 0.5816, 0, 0.4526], ["O", "2a", 0.5979, 0, 0.9872], ["O", "2a", 0.7517, 0, 0.1263], ["O", "2a", 0.7557, 0, 0.6238], ["O", "2a", 0.9064, 0, 0.7604], ["O", "2a", 0.9242, 0, 0.3048], ["O", "4b", 0.0005, 0.2216, 0.608], ["O", "4b", 0.0052, 0.2798, 0.151], ["O", "4b", 0.1614, 0.2519, 0.7937], ["O", "4b", 0.1711, 0.2807, 0.279], ["O", "4b", 0.3358, 0.2706, 0.4615], ["O", "4b", 0.3471, 0.2528, 0.9654]], "relaxed_in": "r²SCAN", "starting_structure": "a calculated one from the Materials Project"}, "ground_state": {"method": "r²SCAN", "program": "our DFT code", "energy_above_hull_meV_per_atom": 21, "magnetic_order": "none"}, "notes_on_the_results": {"notes": ["Charges from +3 to −3 were calculated, in a supercell of 82 atoms whose images lie 9.7 Å apart. There, at one mean-value k-point, away from Γ, VASP relaxed 54 defect structures with PBEsol, and then, with r²SCAN, the best at each charge that the defect held. A relaxation stops, often at its first step in the second functional, once it is predicted to gain under 4 meV more in the first or 8 meV in the second, and that gain is counted. One that runs out of steps may have up to 50 meV left. The size correction (after Kumagai and Oba) uses a static permittivity of 8.1 to 8.6 by axis. Of three sites it is on the one that is lowest at a charge of −3, by 0.71 and 1.38 eV in PBEsol. Its other charges were started only there, and on another site its levels may differ. Of the eleven sites that Al has, only three were calculated.", "Aligned by the mean electrostatic potential, HSE06's valence-band top lies 0.92 eV below r²SCAN's, and its conduction-band bottom 0.12 eV above r²SCAN's, whose gap is 5.40 eV with the supercell's settings. Unless it is said below, a deep level stays put while those edges move, so its depth changes by that edge's shift.", "The level (0/−2) isn't settled: at a charge of 0, its hole might trap itself in so polar a crystal, and no distortion that would trap it was calculated. At the level (−2/−3) the hole is localised on a single O (one with 2 Al and 1 Mg neighbours). Its energy is taken from the orbital that it empties, in the distorted cell with that orbital filled, since r²SCAN would spread it out, and moves with the valence-band top from r²SCAN to HSE06.", "At a charge of −3, its 6 nearest O (at first 1.86 to 1.97 Å away) move about 0.2 Å outwards. At a charge of +1, one O atom nearby moves 1.6 Å towards the site, and then has 2 O at 1.47 to 1.53 Å. At a charge of −2 the defect has the localised hole. 83% of its orbital is on one O. The O's 2 bonds to Al, of 1.80 to 1.83 Å, lengthen by between 0.11 and 0.16 Å, and its bond to Mg, of 1.88 Å, lengthens by 0.10 Å.", "At a charge of −1 it or the atoms near it can rearrange, but the best such structure that was found misses being stable by 0.10 eV where it comes nearest: its 6 nearest O (at first 1.86 to 1.97 Å away) move by up to 0.3 Å outwards and 0.2 Å inwards, and two O have formed a bond of 1.53 Å.", "These energies put the crystal 21 meV per atom above its competing phases of other formulas, which is within the functional's error, so it is taken as level with them, which narrows the chemical potentials' range or fixes them.", "At a charge of −2 the defect can capture an electron from the conduction-band bottom, which frees 3.32 eV. The atoms then move, by 1.4 amu^½ Å in mass-weighted distance, and give 1.31 eV to phonons, so the emission peaks at 2.01 eV. Of that relaxation, 0.41 eV is the correction for the cell's size, mostly for the ions' polarisation beyond it. The motion and its forces are only those within the cell. By the forces that set off that motion, the phonons' mean energy is 74 meV, and so the Huang–Rhys factor is 18. That makes the band 0.73 eV wide at half its height in the cold, and 0.78 eV at 300 K. The two states' parabolas cross 0.77 eV up, which is the classical barrier to capture without light. Any error in HSE06's gap passes into these energies. Stiff modes rule the phonons' mean energy, so the Huang–Rhys factor is a lower bound. In our tests in GaN, this method's emission peaks were 0.15 to 0.9 eV too low.", "These further numbers aren't settled. A state at a charge of 0 isn't counted, since this method can't put a further, loosely held hole on the same footing as the trapped first one. If it is counted, then by r²SCAN's own states, at +3, +2, +1, 0, −1, −2 and −3, without the trapped one, (0/−2) lies 1.17 eV above the valence-band top, and the metastable (0/−1) lies 1.24 eV above the valence-band top.", "With the Fermi level at the valence-band top, Mg on Al's site and a distant vacancy of Mg together cost 1.9 eV less, so there this vacancy may turn into such a pair. By this method a hole also traps itself in the perfect crystal, by 1.22 eV, so no more than the rest of its depth binds it to the defect. Whether a charge more positive than 0 is stable isn't known, since that turns on an energy that this method can't give.", "These numbers aren't settled, and are only for information. The charges that came out stable are +1, −2 and −3. With the Fermi level at the valence-band top, the formation energy came out at 7.17 eV or less at a charge of 0. A bound isn't a run's energy, but that of the next charge with a weakly bound carrier added. Counted from the valence-band top, the runs put the level (+1/−2) at 0.56 eV.", "O₂ is taken as no richer than at 1000 K and 1 bar, and all else is at 0 K. With the Fermi level less than 2.77 eV below the conduction-band bottom its energy is below zero, so it would form until it had pushed the Fermi level back.", "The size correction reaches 3.1 eV, so the energy at a charge of −3 is less sure. Only the nearest neighbours are listed, so longer bonds may be left out. HSE06 often makes so wide a gap too narrow, by a few tenths of an eV or, in the widest, by over 2 eV, so levels may lie further from one edge or both than is given, and one just inside the true gap may be missed. The edges' error also passes into the formation energies of charged states, and of those with a shallow or localised carrier."]}, "run_times": {"this_property": ["Our DFT code, r²SCAN single point (41 atoms, 24 k-points): 41 s on 4 vCPUs (Intel Xeon).", "Our DFT code, HSE06 single point (41 atoms, 16 k-points): 83 s on 16 vCPUs (AMD EPYC).", "Our DFT code, r²SCAN single point with band energies (41 atoms, 48 k-points, bands at 4 k-points): 14 s on 16 vCPUs (AMD EPYC).", "Our DFT code, r²SCAN DFPT Γ-point phonons, permittivity and Born charges with their ground state (41 atoms, 24 k-points, further k-points of its own for the field's response): 1.9 min on 16 vCPUs (AMD EPYC).", "pydefect, finite-size charge corrections, 65 runs: 2 to 4 s each on 4 vCPUs, summing to 2.4 min.", "Its runs, timed or not, include those on the perfect crystal, and any on an element, but not those behind its hull of competing phases."]}}